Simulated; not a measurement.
{"film": "amorphous HfAl₂O₅", "guest": "Fe", "method": "Plane-wave PAW DFT in our DFT code, at Γ, in fixed periodic cells with one added atom of the guest. Many starts were proposed by a learned potential, and r²SCAN found every structure here, with a cutoff of 330 eV, coarse grids and a held total spin. Energies are single points at those structures, with a free spin and the program's search for lower electronic states, in r²SCAN, r²SCAN+rVV10 and PBEsol at 570 eV, and in HSE06 and DD-PBE0 at 510 eV. (The cutoffs are smooth, and the program's warnings quote their upper ends, 10% higher.) Another method may prefer another site, spin or path than r²SCAN's. DD-PBE0 is PBE0 with 1/ε∞ of exact exchange, here 0.3. A full shell with a wide gap was tested for a magnetic state only in r²SCAN. There is no spin–orbit coupling, and no thermal or zero-point term. A cell's highest filled and lowest empty Kohn–Sham levels are given where they lie at the guest, shifted for its images, which can put them outside the gap.", "cells": "The film is modelled by 6 periodic cells, with no surface, which were chosen from 8 for a low energy and a wide gap. First the learned potential PET-MAD-S 1.6 quenched them from the melt at a median rate of about 70 K/ps, with springs to keep hot anions from pairing. r²SCAN, in an earlier build of our DFT code, then aged each by keeping whichever of over 100 local disturbances lowered it, and r²SCAN+rVV10 relaxed it to zero stress. This record uses 2 of them.", "check_against_measurements": "We found no measured energy of solution or charge level to check these against. Ten ions' bonds in silica, two silicate glasses and As₂Se₃ were a mean of 3.7% from those in X-ray absorption, and mostly too long, which missed our mark of 3%. The measured ions have compensating charges nearby, which these lack, and six are in a glass of another composition.", "known_errors": "Cells scatter by a median 0.14 eV, and in 10 trials another seed's first search moved the stablest energy by a mean of 0.15 eV (each about 6% of a typical one), and at worst by 0.65 eV. In cells four times as large, 9 energies at charge +1 moved by a mean of 0.02 eV (about 1%), 16 at +2 by 0.10 eV (2%), and 10 at higher charges by 0.25 eV (5%), and at worst by 0.53 eV. About a tenth of charged sites have a potential that is centred away from the guest, and can be further off. VASP's r²SCAN, at the same structures, differed from 21 energies of solution by a mean of 0.04 eV (1.5%). A search twice as hard found a site over 0.1 eV lower for 16 of 81 charges, and ended that much higher for 3. Real films have rarer and deeper sites, and other defects, than a few small cells do, and their density may differ.", "film_alone": {"atoms_in_a_cell": {"Al": 28, "Hf": 14, "O": 70}, "density_g_per_cm3": 5.83, "r²SCAN_permittivity_at_Γ_as_a_median_of_three_cells": {"static": 13.56, "optical": 3.38}, "gap_at_Γ_eV": {"r²SCAN": 4.77, "r²SCAN+rVV10": 4.72, "PBEsol": 4.12, "HSE06": 5.89, "DD-PBE0": 7.15}}, "definitions": "An energy of solution is that of moving one atom from its own crystal (ferromagnetic bcc Fe, relaxed in each semilocal method on a dense mesh), or from the vacuum, to the lowest site found in a cell. Any electrons go to or from the middle of that method's gap. A real contact sets another Fermi level, and each eV higher adds the charge × 1 eV, so a negative energy needn't mean that the metal dissolves. A charge is the whole cell's, and needn't be the guest's oxidation state. Its images are corrected by Kumagai and Oba's scheme. Charges from −1 to +3 were tried. A learned potential relaxed over 100 starts in a cell, in its voids and its bonds, and at each charge r²SCAN relaxed the lowest few and some others. In cell 1 r²SCAN also started from low sites found there for Ga, Sn and Mo. In cell 2 r²SCAN also started from low sites found there for Ru, Ta, Ti and Co. The guest replaces no atom, so a slow reaction with the film could end lower. A charge has values only if r²SCAN leaves no loose electron, hole or spin in the film in at least half of the cells, though the film's own bonds may take up or give a pair of electrons. A level under 0 or over the gap lies in a band. Two of the film's atoms count as bonded up to 0.33 Å over their covalent radii's sum, unless both are Si, Ge, B or P and they share two or more N, O or C neighbours. A bond is listed as broken or made only if their distance also changes by over 0.5 Å, and a metal's contacts with metals, Si or Ge aren't listed.", "stablest_charge_at_mid-gap": {"r²SCAN": "+2", "r²SCAN+rVV10": "+2", "PBEsol": "+1", "HSE06": "+2", "DD-PBE0": "+2"}, "its_mean_energy_of_solution_eV": {"from_its_crystal": {"PBEsol": 1.19}, "from_the_free_atom": {"r²SCAN": -4.19, "r²SCAN+rVV10": -4.57, "PBEsol": -4.47, "HSE06": -4.15, "DD-PBE0": -4.35}}, "references'_moments_μB": {"the_free_atom": 4.0, "an_atom_of_its_crystal": {"r²SCAN": 2.6, "r²SCAN+rVV10": 2.6, "PBEsol": 2.1}}, "mean_charge_levels_over_the_valence_edge_eV": {"r²SCAN": {"+3/+2": 2.08, "+2/+1": 2.68, "+1/0": 3.73, "0/−1": 3.88}, "r²SCAN+rVV10": {"+3/+2": 2.09, "+2/+1": 2.65, "+1/0": 3.71, "0/−1": 3.88}, "PBEsol": {"+3/+2": 1.65, "+2/+1": 2.0, "+1/0": 3.08, "0/−1": 3.47}, "HSE06": {"+3/+2": 2.65, "+2/+1": 3.79, "+1/−1": 4.79}, "DD-PBE0": {"+3/+2": 3.35, "+2/+1": 4.62, "+1/−1": 5.57}}, "methods_agree_on": {"the_stablest_charge": false, "the_sign_from_its_crystal": true, "the_sign_from_the_free_atom": true}, "by_charge": {"−1": {"mean_from_its_crystal_eV": {"r²SCAN": 3.57, "r²SCAN+rVV10": 3.47, "PBEsol": 3.61}, "mean_from_the_free_atom_eV": {"r²SCAN+rVV10": -1.41, "PBEsol": -2.05, "HSE06": 0.4, "DD-PBE0": 0.7}, "r²SCAN_lowest_sites": {"cell 1": {"from_its_crystal_eV": 4.38, "charge_correction_in_that_eV": 0.08, "film's_bonds_changed": {"broken": {"Al–O": 1, "Hf–O": 1}, "made": {"Hf–O": 1}}, "neighbours_Å": "O 2.17, O 2.21, O 2.45, Hf 2.82, Hf 2.89, Hf 3.21", "guest's_Bader_charge_e": 0.04, "cell's_moment_μB": 3.0, "guest's_Hirshfeld_moment_μB": 3.02, "highest_filled_level": {"over_the_film's_valence_edge_eV": 2.88, "share_on_the_guest": 0.74}, "lowest_empty_level": {"over_the_film's_valence_edge_eV": 4.91, "share_on_the_guest": 0.49}, "atoms_within_3.6_Å_of_the_guest_xyz": "O -1.13 1.71 -0.72; O -1.80 -0.73 1.06; O -0.12 -1.67 -1.79; Al 0.58 2.09 -1.54; O 0.61 -2.17 1.44; O 0.39 0.78 -2.67; Hf 1.50 -2.31 -0.60; Hf 1.36 0.57 2.49; O -0.45 1.29 2.69; Hf 3.16 0.48 -0.30; O 2.33 -0.82 -2.09; Al -2.83 1.31 -0.92; O 2.64 1.64 1.25; Al 0.71 -0.84 -3.20; Hf -2.21 0.47 2.58; Al -3.03 -1.65 0.08; O 3.13 -1.52 0.28; O -1.87 -3.04 0.16; Al -1.32 -2.97 -1.52"}, "cell 2": {"from_its_crystal_eV": 2.77, "charge_correction_in_that_eV": 0.11, "film's_bonds_changed": {"broken": {"Al–O": 9, "Hf–O": 10}, "made": {"Al–O": 14, "Hf–O": 7}}, "neighbours_Å": "O 1.88, O 1.96, O 2.05, Hf 2.46", "guest's_Bader_charge_e": 0.19, "cell's_moment_μB": 1.0, "guest's_Hirshfeld_moment_μB": 1.58, "highest_filled_level": {"over_the_film's_valence_edge_eV": 3.55, "share_on_the_guest": 0.65}, "atoms_within_3.6_Å_of_the_guest_xyz": "O -0.03 -1.81 0.50; O 0.86 1.27 -1.22; O 1.09 1.15 1.31; Hf -2.38 0.43 0.43; Hf 0.96 -0.31 -2.51; Hf -1.44 -2.30 -0.96; O -1.57 2.40 0.91; Hf 1.61 2.66 0.09; O 0.09 -2.12 -2.37; O -2.19 -0.20 2.38; O -2.92 -1.54 0.36; O 2.58 -1.12 1.94; O 2.43 -1.66 -1.74; Hf 1.23 -2.54 1.93; Al -1.66 3.03 -0.71; Al 1.04 1.57 3.01"}}}, "0": {"mean_from_its_crystal_eV": {"r²SCAN": 2.08, "r²SCAN+rVV10": 1.95, "PBEsol": 2.2}, "mean_from_the_free_atom_eV": {"r²SCAN": -2.55, "r²SCAN+rVV10": -2.93, "PBEsol": -3.46, "HSE06": -1.42, "DD-PBE0": -1.21}, "r²SCAN_lowest_sites": {"cell 1": {"from_its_crystal_eV": 2.91, "film's_bonds_changed": {"broken": {"Al–O": 10, "Hf–O": 6}, "made": {"Al–O": 4, "Hf–O": 6}}, "neighbours_Å": "O 2.03, O 2.12, O 2.16, O 2.22, Hf 2.61", "guest's_Bader_charge_e": 0.43, "cell's_moment_μB": 2.0, "guest's_Hirshfeld_moment_μB": 2.42, "highest_filled_level": {"over_the_film's_valence_edge_eV": 3.76, "share_on_the_guest": 0.78}, "atoms_within_3.6_Å_of_the_guest_xyz": "O 0.16 1.03 1.74; O -0.27 -1.68 -1.25; O -0.20 0.73 -2.03; O 2.00 -0.93 -0.30; Hf -1.98 0.97 1.39; Al 0.31 -0.45 2.80; Al 0.59 2.39 -1.53; Al -1.95 1.16 -1.80; Al -1.98 -1.92 -0.98; Al 1.31 -2.51 -0.91; O 0.16 3.05 0.09; O 2.26 1.74 -1.15; Al 0.25 -0.91 -2.98; O -1.66 -0.74 2.60; O 0.40 -2.19 2.27; O -2.78 -0.51 -1.73; O -2.67 1.97 -0.38; O -2.03 -2.62 0.59; Al 1.00 2.91 1.64; O 2.17 -0.64 2.67; Hf 3.46 0.23 -0.59"}, "cell 2": {"from_its_crystal_eV": 1.24, "film's_bonds_changed": {"broken": {"Al–O": 9, "Hf–O": 10}, "made": {"Al–O": 14, "Hf–O": 7}}, "neighbours_Å": "O 1.84, O 1.89, O 2.06, Hf 2.72", "guest's_Bader_charge_e": 0.45, "cell's_moment_μB": 2.0, "guest's_Hirshfeld_moment_μB": 2.31, "highest_filled_level": {"over_the_film's_valence_edge_eV": 2.82, "share_on_the_guest": 0.58}, "lowest_empty_level": {"over_the_film's_valence_edge_eV": 4.34, "share_on_the_guest": 0.55}, "atoms_within_3.6_Å_of_the_guest_xyz": "O -0.23 -1.75 0.53; O 0.64 1.32 -1.19; O 1.00 1.22 1.33; Hf 0.85 -0.24 -2.55; Hf -2.63 0.52 0.49; Hf -1.60 -2.28 -0.98; O -1.69 2.43 0.88; O -0.06 -2.03 -2.36; Hf 1.48 2.74 0.11; O 2.41 -1.07 1.94; O 2.29 -1.62 -1.76; O -2.35 -0.13 2.37; Hf 1.08 -2.50 1.95; O -3.03 -1.45 0.34; Al 0.90 1.62 3.03"}}}, "+1": {"mean_from_its_crystal_eV": {"r²SCAN": 0.74, "r²SCAN+rVV10": 0.6, "PBEsol": 1.19}, "mean_from_the_free_atom_eV": {"r²SCAN": -3.89, "r²SCAN+rVV10": -4.28, "PBEsol": -4.47, "HSE06": -3.3, "DD-PBE0": -3.29}, "r²SCAN_lowest_sites": {"cell 1": {"from_its_crystal_eV": 1.07, "charge_correction_in_that_eV": 0.08, "film's_bonds_changed": {"broken": {"Al–O": 11, "Hf–O": 6}, "made": {"Al–O": 3, "Hf–O": 6}}, "neighbours_Å": "O 1.90, O 2.06, O 2.09, O 2.18", "guest's_Bader_charge_e": 0.85, "cell's_moment_μB": 3.0, "guest's_Hirshfeld_moment_μB": 2.98, "highest_filled_level": {"over_the_film's_valence_edge_eV": 2.89, "share_on_the_guest": 0.8}, "atoms_within_3.6_Å_of_the_guest_xyz": "O -0.16 0.85 1.69; O 1.80 -0.95 -0.33; O -0.36 0.66 -1.95; O -0.46 -1.73 -1.25; Al 0.43 2.36 -1.49; Hf -2.25 0.96 1.55; Al 0.07 -0.53 2.85; O 2.09 1.70 -1.12; Al 1.11 -2.55 -0.90; Al -2.10 1.17 -1.87; O 0.00 3.07 0.13; Al -2.17 -1.99 -0.98; Al 0.05 -0.97 -2.97; O -2.60 1.84 -0.32; O 0.18 -2.27 2.35; Hf 3.29 0.17 -0.60; O -1.90 -0.81 2.65; O 1.93 -0.67 2.70; O -2.92 -0.52 -1.70; O -2.24 -2.65 0.61"}, "cell 2": {"from_its_crystal_eV": 0.41, "charge_correction_in_that_eV": 0.16, "film's_bonds_changed": {"broken": {"Al–O": 9, "Hf–O": 10}, "made": {"Al–O": 14, "Hf–O": 7}}, "neighbours_Å": "O 1.82, O 1.91, O 1.96, Hf 2.88", "guest's_Bader_charge_e": 0.83, "cell's_moment_μB": 3.0, "guest's_Hirshfeld_moment_μB": 2.99, "highest_filled_level": {"over_the_film's_valence_edge_eV": 2.06, "share_on_the_guest": 0.75}, "lowest_empty_level": {"over_the_film's_valence_edge_eV": 3.81, "share_on_the_guest": 0.63}, "atoms_within_3.6_Å_of_the_guest_xyz": "O -0.36 -1.75 0.36; O 0.60 1.23 -1.34; O 0.87 1.29 1.20; Hf -2.80 0.58 0.38; Hf 0.83 -0.19 -2.81; O -0.18 -1.87 -2.40; O 2.28 -1.04 1.74; O -1.78 2.43 0.71; Hf 1.39 2.78 -0.05; Hf -1.76 -2.31 -1.15; Hf 0.98 -2.50 1.79; O -2.48 -0.12 2.23; O 2.20 -1.60 -1.98; O -3.11 -1.40 0.15; Al 0.80 1.68 2.90"}}}, "+2": {"mean_from_its_crystal_eV": {"PBEsol": 1.25}, "mean_from_the_free_atom_eV": {"r²SCAN": -4.19, "r²SCAN+rVV10": -4.57, "PBEsol": -4.4, "HSE06": -4.15, "DD-PBE0": -4.35}, "r²SCAN_lowest_sites": {"cell 1": {"charge_correction_in_that_eV": 0.46, "film's_bonds_changed": {"broken": {"Al–O": 11, "Hf–O": 4}, "made": {"Al–O": 5, "Hf–O": 5}}, "neighbours_Å": "O 1.95, O 1.97, O 2.00, O 2.06, O 2.28", "guest's_Bader_charge_e": 1.41, "cell's_moment_μB": 4.0, "guest's_Hirshfeld_moment_μB": 3.53, "highest_filled_level": {"over_the_film's_valence_edge_eV": 1.77, "share_on_the_guest": 0.79}, "lowest_empty_level": {"over_the_film's_valence_edge_eV": 3.43, "share_on_the_guest": 0.83}, "atoms_within_3.6_Å_of_the_guest_xyz": "O -0.49 -0.16 1.88; O -1.04 -1.37 -0.96; O 1.74 -0.90 -0.40; O 0.97 1.47 -1.06; O -1.43 1.75 0.31; Al 0.11 2.64 -0.01; Hf 0.68 -2.46 -1.07; O 0.92 2.20 1.61; Al -2.19 0.72 1.73; Al 0.80 0.84 2.67; Hf 2.98 0.75 -0.85; O 0.16 -3.22 0.86; O -3.35 -0.29 0.67; Hf -2.86 -2.05 -0.59"}, "cell 2": {"charge_correction_in_that_eV": 0.46, "film's_bonds_changed": {"broken": {"Al–O": 1, "Hf–O": 4}, "made": {"Al–O": 2, "Hf–O": 1}}, "neighbours_Å": "O 1.89, O 1.98, O 2.05, O 2.10, O 2.44", "guest's_Bader_charge_e": 1.38, "cell's_moment_μB": 4.0, "guest's_Hirshfeld_moment_μB": 3.56, "highest_filled_level": {"over_the_film's_valence_edge_eV": 1.37, "share_on_the_guest": 0.76}, "lowest_empty_level": {"over_the_film's_valence_edge_eV": 3.3, "share_on_the_guest": 0.83}, "atoms_within_3.6_Å_of_the_guest_xyz": "O 1.56 0.67 0.83; O -1.37 0.09 1.43; O 1.33 -1.22 -0.97; O -0.99 0.53 -1.77; O -1.62 -1.71 -0.63; Al 0.88 -0.58 -2.65; Hf 1.20 -2.51 0.69; O 0.71 -1.46 2.49; Al -2.41 -1.46 1.03; O -1.46 2.64 0.15; O 1.93 0.84 -2.19; Al -1.96 1.73 1.58; Al -2.02 1.91 -1.37; Hf 3.13 0.32 -0.55; Al -1.97 -1.01 -2.32; Hf 2.35 -0.04 2.61; O -0.42 -1.80 -3.07"}}}, "+3": {"mean_from_its_crystal_eV": {"r²SCAN": 0.75, "r²SCAN+rVV10": 0.59, "PBEsol": 1.66}, "mean_from_the_free_atom_eV": {"r²SCAN": -3.88, "r²SCAN+rVV10": -4.29, "PBEsol": -3.99, "HSE06": -3.85, "DD-PBE0": -4.13}, "r²SCAN_lowest_sites": {"cell 1": {"from_its_crystal_eV": 1.48, "charge_correction_in_that_eV": 1.13, "film's_bonds_changed": {"broken": {"Al–O": 11, "Hf–O": 5}, "made": {"Al–O": 5, "Hf–O": 5}}, "neighbours_Å": "O 1.85, O 1.90, O 1.94, O 2.01, O 2.15", "guest's_Bader_charge_e": 1.8, "cell's_moment_μB": 5.0, "guest's_Hirshfeld_moment_μB": 4.01, "highest_filled_level": {"over_the_film's_valence_edge_eV": -0.51, "share_on_the_guest": 0.29}, "lowest_empty_level": {"over_the_film's_valence_edge_eV": 1.48, "share_on_the_guest": 0.79}, "atoms_within_3.6_Å_of_the_guest_xyz": "O -0.94 -1.36 -0.83; O 1.66 -0.91 -0.24; O -0.39 -0.18 1.89; O 1.03 1.43 -0.96; O -1.29 1.68 0.37; Al 0.23 2.65 0.09; Al -2.10 0.68 1.83; Hf 0.71 -2.64 -1.01; O 1.02 2.17 1.69; Al 0.90 0.79 2.74; Hf 3.06 0.70 -0.77; O -3.25 -0.31 0.76; O 0.22 -3.27 0.93; Hf -2.81 -2.08 -0.46"}, "cell 2": {"from_its_crystal_eV": 0.02, "charge_correction_in_that_eV": 0.67, "film's_bonds_changed": {"broken": {"Al–O": 11, "Hf–O": 14}, "made": {"Al–O": 8, "Hf–O": 14}}, "neighbours_Å": "O 1.87, O 1.91, O 1.95, O 1.98, O 2.00", "guest's_Bader_charge_e": 1.84, "cell's_moment_μB": 5.0, "guest's_Hirshfeld_moment_μB": 4.06, "highest_filled_level": {"over_the_film's_valence_edge_eV": 0.54, "share_on_the_guest": 0.36}, "lowest_empty_level": {"over_the_film's_valence_edge_eV": 2.45, "share_on_the_guest": 0.82}, "atoms_within_3.6_Å_of_the_guest_xyz": "O -0.87 1.03 -1.30; O 1.86 0.42 0.06; O -1.68 -0.73 0.67; O 0.06 -1.70 -1.02; O -0.33 1.16 1.59; Al -1.37 -0.08 2.36; Al 2.37 0.06 -1.55; Hf -1.78 -2.33 -0.59; Al -0.99 2.71 1.10; O -0.28 -1.54 2.71; O 1.45 0.81 -2.79; Al -0.27 1.54 -2.88; O -2.65 -1.10 -1.89; Hf -2.96 0.98 -1.51; O 2.44 -1.67 -1.81; O 0.23 3.47 -0.05; O 2.37 0.15 2.58; Al 3.35 0.50 1.14; O -2.69 2.31 0.49"}}}}, "doubts": ["Some of these results are doubtful; see the notes after them."], "notes_on_the_results": {"doubts": ["At charge −1 in cell 1, a site that was lower only by the film's own settling was passed over.", "At charge −1 in cell 2, the state in DD-PBE0 has a moment of about 3 μB, but the structure was found with 1.", "At charge −1 in cell 2, the program questions the state or energy in DD-PBE0 (changed_orbitals).", "At charge −1, the cells' sites rank quite differently in PBEsol, HSE06 and DD-PBE0 than in r²SCAN, so the mean there is probably too high, and its levels unsure.", "At charge 0 in cell 1, the film ends 0.92 eV lower in r²SCAN once the guest is taken out again, and that gain isn't counted.", "At charge +1 in cell 1, the film ends 0.92 eV lower in r²SCAN once the guest is taken out again, and that gain isn't counted.", "At charge +1, the cells' sites rank quite differently in PBEsol than in r²SCAN, so the mean there is probably too high, and its levels unsure.", "At charge +2 in cell 1, the film ends 1.29 eV lower in r²SCAN once the guest is taken out again, and that gain isn't counted.", "At charge +3 in cell 1, the film ends 1.29 eV lower in r²SCAN once the guest is taken out again, and that gain isn't counted."]}, "run_times": ["the guest's starting places, by geometry alone, 2 runs: 6 to 7 s each on 4 vCPUs (AMD EPYC 9755).", "relaxations with a learned potential, and not DFT, 20 runs (113 atoms): 6 to 22 s each on one shared H100.", "relaxations at each charge, in r²SCAN at the searches' cutoff, in our DFT code, 2 runs (113 atoms): 384 to 441 s each on one H100.", "relaxations at each charge, in r²SCAN at the searches' cutoff, in our DFT code, 11 runs (113 atoms): 710 to 3,675 s each on 4 vCPUs (AMD EPYC 9755).", "relaxations of the film with the guest taken out, in r²SCAN at the searches' cutoff, in our DFT code, 15 runs (112 atoms): 62 to 924 s each on 4 vCPUs (AMD EPYC 9755).", "single points in r²SCAN, with the search for lower states, in our DFT code, 15 runs (112 atoms): 62 to 505 s each on 8 vCPUs (AMD EPYC 9755).", "single points in r²SCAN, then r²SCAN+rVV10, then PBEsol, with the search for lower states, in our DFT code, 12 runs (112 to 113 atoms): 82 to 662 s each on 8 vCPUs (AMD EPYC, AMD EPYC 9755).", "single points in HSE06, then DD-PBE0, with the search for lower states, in our DFT code, 2 runs (112 atoms): 20 to 22 s each on one H200.", "single points in HSE06, then DD-PBE0, with the search for lower states, in our DFT code, 10 runs (113 atoms): 31 to 72 s each on one H100.", "the free atom in r²SCAN, in our DFT code (1 atoms): 56 s on 8 vCPUs (AMD EPYC).", "the free atom in r²SCAN+rVV10, in our DFT code (1 atoms): 90 s on 8 vCPUs (AMD EPYC).", "the free atom in PBEsol, in our DFT code (1 atoms): 75 s on 8 vCPUs (AMD EPYC).", "the free atom in HSE06, in our DFT code (1 atoms): 60 s on 8 vCPUs (AMD EPYC).", "the free atom in DD-PBE0, in our DFT code (1 atoms): 121 s on 8 vCPUs (AMD EPYC 9755).", "the guest's own crystal, relaxed in r²SCAN, in our DFT code (1 atoms): 8 s on 8 vCPUs (AMD EPYC).", "the guest's own crystal, relaxed in r²SCAN+rVV10, in our DFT code (1 atoms): 10 s on 8 vCPUs (AMD EPYC).", "the guest's own crystal, relaxed in PBEsol, in our DFT code (1 atoms): 7 s on 8 vCPUs (AMD EPYC)."]}